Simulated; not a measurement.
{"film": "amorphous In–Zn oxide (In:Zn = 2:1)", "defect": "two H in an oxygen vacancy", "series": "Pairs of H in oxygen vacancies in amorphous In–Zn oxide (In:Zn = 2:1), from site to site", "method": "Plane-wave PAW DFT in our DFT code, at the one k-point (¼, ¼, ¼) and at the film's own fixed lattice. r²SCAN found the structures, with the middle of a smooth cutoff at 330 eV in the searches and then at 540 eV. HSE06, DD-PBE0 and HISS are single points at those structures, at 510 eV. DD-PBE0 has 1/ε∞ = 0.246 of exact exchange, by the film's calculated ε∞, and HISS is a double range-separated hybrid. An even number of electrons was relaxed without spin, and then tested for a lower magnetic state in r²SCAN, but in the hybrids only at saddles with a narrow gap. \"HSE06, relaxed\" is no single point, but has each structure converged again in HSE06. At each charge DFT relaxed starting structures about the site, and for a full shell that stayed there a learned potential proposed more. The lowest form at the site was taken, which needn't be the lowest in the cell. Where hops were searched, it then settled, step by step, into any lower minimum that it reaches with its electrons kept, either over less than 0.2 eV or, if that minimum is no hop away, by a way no higher than its lowest hop. Values are for the settled form unless they say otherwise. At charge 0 only forms with both H on metals were searched, and others may lie lower. At +2, which was searched less widely, the pair is H₂, or one H on metal with a hydroxyl near it. A formation energy has the Fermi level at the conduction edge, counts O from ½O₂ and H from ½H₂ at rest, and has Kumagai and Oba's correction for a charge's images. A level (q/q′) is the Fermi level at which those charges tie. Levels are counted from the same method's conduction edge in the perfect cell, with its atoms at rest, so a negative one is in the gap and a positive one in the band. That edge is at Γ, from a 2×2×2 mesh. Electrons that spread over more than a quarter of the atoms are the band's, and give no value. Atoms' shares and charges, lengths and harmonic wavenumbers are r²SCAN's. A free energy adds the ideal gas and three modes for each atom that comes or goes, and no other change in the film's vibrations or edges. To see whether the glass itself had relaxed, each full shell's form was undone, with any missing O put back in the best of up to 25 holes. A form one hop away wasn't, and may include such a gain. It's the end of one of the lowest few hops, and others may end lower. In, Ga and Zn count as bonded to O within 2.65, 2.35 and 2.5 Å, and to H within 2.45, 2.2 and 2.25. A bond to O is broken or made if it passes that by 0.15 Å on both sides. Coordinates are in Å from the O, the vacant site, the H or the middle of two H.", "film's_making": "The film is modelled by 8 cubic, periodic and stoichiometric cells of 168 atoms, with no surface and no hydrogen of their own. A learned potential cooled each from a melt, at 30 K/ps from 1,900 to 700 K, at no pressure. Most compositions were cooled more slowly, but those like this one then tend to crystallise. r²SCAN relaxed the cells to zero pressure, though a cube keeps a shear stress of about 1 GPa, and aged them: it put a vacancy (neutral, and +2) or a proton at each O, or a hydride beside each metal atom, relaxed, undid that and relaxed again, and kept any form that was over 0.04 eV lower with no O–O or metal–metal bond. A wider search can still find lower ones. A sputtered or ALD film isn't made so, and its structure may differ.", "known_errors": "At 34 sites r²SCAN's search was repeated with twice the effort and another seed. Of their 60 forms, 49 kept their energy within 0.05 eV. Seven came out lower, by up to 0.4 eV (about 30% of r²SCAN's gap), and four higher, by up to 0.75. Forms in five compositions were relaxed again in cells eight times as large, in r²SCAN at the lower cutoff and with no new search. Some bare vacancies then gave their electrons to the band, and fell by 0.4 to 1.5 eV (30% of r²SCAN's gap or more), so the small cell can hold forms that a film wouldn't. They were all three neutral ones whose filled level lay within 0.3 eV of the conduction edge, three of 13 from there to 0.7, and seven of nine at +1 within 0.6, but none of 13 deeper forms. With electrons kept at the defect, 39 levels moved by 0.05 eV (root mean square; 4% of that gap), and 81 formation energies by 0.06, but 20 others, in which more than five atoms move over 0.5 Å, by 0.18 (15%). At the same structures, 16 r²SCAN levels differed in VASP by 0.04 eV, and 40 formation energies by 0.07 (root mean squares; 3 and 5% of the gap). From each method's conduction edge, 29 levels lay on average 0.57 eV higher in r²SCAN than in the RPA with G₀W₀'s edge, and 0.40 higher in HSE06 (19 and 14% of G₀W₀'s gap). DD-PBE0's and HISS's differed from the RPA's by 2 and 5% of it (root mean squares), though their gaps are 17% wider.", "lab_check": "We found no measured thermodynamic level or formation energy of this defect in an amorphous film, so those and their trends with composition are unchecked. HSE06's gap of amorphous InGaZnO₄ is 21% under measured ones, and DD-PBE0's and HISS's are 8 to 9% over.", "cell": {"atoms": "In48 Zn24 O96", "side_Å": 12.98, "film's_density_g/cm³": 6.48}, "site": "cell 5, site 156 (In4), an O that was chosen at random, apart from its cell's others", "that_O_in_the_perfect_film": {"its_metals_(and_how_many_O_each_has)": "In at 2.07 Å (5 O), In at 2.15 Å (6 O), In at 2.23 Å (6 O), In at 2.52 Å (6 O)", "Bader_charge_e": -1.29, "electron's_potential_energy_over_the_mean_at_O_eV": -0.0, "atoms_within_3.5_Å_xyz": "O 0.00 0.00 0.00; In -1.38 1.45 -0.52; In 0.75 -1.74 -1.01; In 1.79 0.52 1.22; In -0.54 -1.25 2.12; O -0.44 -2.62 0.59; O 0.11 0.72 2.67; O 2.60 -0.99 -0.09; O 1.27 2.62 0.83; O -0.50 -1.99 -2.72; O -3.33 0.71 0.24; O -0.30 2.97 -1.68; O -1.83 2.80 0.97"}, "cell's_gap_eV": {"r²SCAN": 0.92, "HSE06": 1.98, "DD-PBE0": 2.63, "HISS": 2.87, "HSE06, relaxed": 2.05}, "calculated_static_permittivity_in_the_correction": 14.2, "charges": [{"charge": "+2", "starting_structures": "31, of which 1 went to another place or bonding", "hydrogen_is": "one H on metal and a hydroxyl", "hydrogen": [{"nearest_O_Å": 2.757, "its_metals": "In at 1.77 Å (4 O), In at 2.26 Å (5 O)", "other_H_Å": 2.786, "Bader_charge_e": -0.44}, {"nearest_O_Å": 0.974, "next_O_Å": 1.84, "between_those_O_Å": 2.78, "nearest_O's_metals": "Zn at 1.91 Å (4 O), In at 2.29 Å (6 O)", "other_H_Å": 2.786, "Bader_charge_e": 0.58}], "from_the_chosen_site_Å": 1.88, "film's_change": {"furthest_move": "Zn by 0.77 Å", "move_over_0.5_Å": "1 Zn", "bonds_broken": "2 In–O and 1 Zn–O", "bonds_made": "1 In–O and 1 Zn–O"}, "atoms_within_3.5_Å_xyz": "H -0.32 0.13 1.35; H 0.32 -0.13 -1.35; O -0.54 -1.72 -0.96; O 0.89 0.51 -1.82; In 0.58 -1.87 0.81; In -1.49 1.47 1.31; Zn 0.35 2.30 -1.43; O -2.59 1.17 -0.49; In -2.52 -0.83 -1.22; O 2.14 -0.99 1.87; O -0.46 3.07 0.22; O 2.37 -1.93 -0.71", "H's_wavenumbers_cm⁻¹": [3498, 1616, 1064, 683, 579, 509], "formation_energy_eV": {"r²SCAN": 1.07, "HSE06": 1.05, "DD-PBE0": 1.62, "HISS": 1.77, "HSE06, relaxed": 1.1}, "of_which_the_images'_correction_in_r²SCAN_eV": 0.29, "to_add_for_a_free_energy_eV": {"for its O, against 0.2 bar of O₂": {"100 °C": -0.38}, "for its H, against 0.05 bar of H₂": {"100 °C": 0.72}, "note": "Those two gases can't be in equilibrium together. In H₂, water sets a far lower potential for O, which wasn't calculated."}}, {"charge": "+1", "starting_structures": "2, of which 2 gave electrons to the conduction band", "no_form": "r²SCAN found none here, and the hybrids weren't tried."}, {"charge": "0", "starting_structures": "39", "hydrogen_is": "two H on metals", "hydrogen": [{"nearest_O_Å": 2.692, "its_metals": "In at 1.75 Å (4 O), In at 2.45 Å (5 O)", "other_H_Å": 2.379, "Bader_charge_e": -0.42}, {"nearest_O_Å": 2.44, "its_metals": "In at 1.81 Å (4 O), In at 2.16 Å (5 O)", "other_H_Å": 2.379, "Bader_charge_e": -0.42}], "from_the_chosen_site_Å": 1.26, "film's_change": {"furthest_move": "O by 0.99 Å", "move_over_0.5_Å": "3 O and 1 In", "bonds_broken": "3 In–O", "bonds_made": "3 In–O"}, "atoms_within_3.5_Å_xyz": "H 0.30 0.48 1.05; H -0.30 -0.48 -1.05; In -0.88 1.69 0.57; In 1.09 -1.82 -0.06; In -1.87 -0.48 -1.96; O -2.08 1.57 -1.17; O 0.01 -2.30 1.69; O 2.62 -0.88 1.06; O -2.48 -1.99 0.26; O 0.20 -2.77 -1.72; O -2.82 0.95 1.39; O 0.22 3.24 -0.57; Zn 0.98 2.37 -2.23; O 1.47 0.69 -3.00; In 2.30 0.62 2.45", "H's_wavenumbers_cm⁻¹": [1642, 1379, 892, 677, 516, 500], "formation_energy_eV": {"r²SCAN": 3.59, "HSE06": 3.38, "DD-PBE0": 3.37, "HISS": 3.44, "HSE06, relaxed": 3.37}, "to_add_for_a_free_energy_eV": {"for its O, against 0.2 bar of O₂": {"100 °C": -0.38}, "for its H, against 0.05 bar of H₂": {"100 °C": 0.57}, "note": "Those two gases can't be in equilibrium together. In H₂, water sets a far lower potential for O, which wasn't calculated."}}], "level_(+2/0)_from_the_conduction_edge_eV": {"r²SCAN": 1.26, "HSE06": 1.16, "DD-PBE0": 0.87, "HISS": 0.83, "HSE06, relaxed": 1.14}, "stable_charge_at_the_conduction_edge,_before_any_hop": {"r²SCAN": "+2", "HSE06": "+2", "DD-PBE0": "+2", "HISS": "+2", "HSE06, relaxed": "+2"}, "those_methods_agree_on_it": true, "formation_energy_of_this_site's_vacancy_with_no_H,_before_any_settling_elsewhere,_by_charge_eV": {"+2": {"r²SCAN": 2.88, "HSE06": 2.97, "DD-PBE0": 3.56, "HISS": 4.07, "HSE06, relaxed": 3.0}, "0": {"r²SCAN": 2.98, "HSE06": 2.7, "DD-PBE0": 2.71, "HISS": 2.99, "HSE06, relaxed": 2.7}}, "energy_of_filling_it_from_H₂,_for_each_H,_with_electrons_at_the_conduction_edge_eV": {"from charge 0 to 0": {"r²SCAN": 0.31, "HSE06": 0.34, "DD-PBE0": 0.33, "HISS": 0.22, "HSE06, relaxed": 0.33}, "from charge +2 to 0": {"r²SCAN": 0.36, "HSE06": 0.2, "DD-PBE0": -0.09, "HISS": -0.31, "HSE06, relaxed": 0.19}}, "repeats": [{"method": "r²SCAN in VASP 6.6.1, with its usual PAW potentials (In_d, Ga_d, Zn, O and H), at 600 eV and at the same k-point and structures. Where a filled level lies within 0.5 eV of the conduction edge, the lower of a singlet and a triplet is taken. A charged cell's PBEsol start warns of BRMIX, as it begins from neutral atoms. The gases, the alignment, the gap and the edge are VASP's own, the last two from a run at Γ alone.", "cell's_gap_eV": 0.91, "formation_energy_by_charge_eV": {"+2": 1.22, "0": 3.68}, "level_(+2/0)_from_the_conduction_edge_eV": 1.23}], "note_on_the_runs": "A run of rough relaxations has up to four, with the time of all and the steps of the longest.", "run_times": ["rough r²SCAN relaxations of a search, in our DFT code, 20 runs (168 to 169 atoms): 60 to 506 s each on 4 vCPUs (AMD EPYC).", "relaxations with a learned potential, and not DFT, 2 runs (169 atoms): 6 to 7 s each on one shared H100.", "rough r²SCAN relaxations of a search, in our DFT code, 9 runs (168 to 169 atoms): 46 to 756 s each on 8 vCPUs (AMD EPYC).", "r²SCAN relaxation and single point, in our DFT code, 4 runs (168 to 169 atoms): 149 to 244 s each on 8 vCPUs (AMD EPYC).", "single points in HSE06, DD-PBE0, HISS, with the search for lower states, in our DFT code, 3 runs (168 to 169 atoms): 37 to 50 s each on one H200.", "HSE06 relaxation and single point, in our DFT code, 3 runs (168 to 169 atoms): 25 to 35 s each on one H200.", "r²SCAN force constants by finite differences, in our DFT code, 3 runs (168 to 169 atoms): 163 to 456 s each on 8 vCPUs (AMD EPYC).", "the molecule O₂ in each method, in our DFT code (2 atoms): 246 s on 8 vCPUs (AMD EPYC).", "the molecule H₂ in each method, in our DFT code (2 atoms): 141 s on 8 vCPUs (AMD EPYC).", "single points in r²SCAN, HSE06, DD-PBE0, HISS, with the search for lower states, in our DFT code (168 atoms): 121 s on one H200.", "single points in HSE06, with the search for lower states, in our DFT code (168 atoms): 36 s on one H200."]}